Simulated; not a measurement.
{"formula": "Cu3Ge", "space_group": "Pmmn", "property": "dilute substitutional solute", "of": {"solute": "Ta"}, "method": {"name": "r²SCAN supercell, relaxed in a fixed cell and corrected for its strain", "program": "dft", "known_error": "In pure non-magnetic metals, plain r²SCAN missed 22 measured heats of solution by 0.13 eV on average and up to 0.5, 32 changes of volume by 0.6 Å³ and up to 3.8, with transition metals' the worst, and 18 bindings with a vacancy by 0.07 eV and up to 0.2, and all three heats at saturation were 0.3 to 0.7 eV too high; no compound was checked."}, "notes": ["One atom of Ta took the place of one of Cu or Ge in a supercell of 64 atoms that repeats every 9.9 Å, and the atoms were relaxed in the fixed cell. Each of three unlike sites was calculated.", "No site between the atoms was calculated. Each relaxation kept its starting symmetry, so a lower form with less would have been missed. Zero-point motion and the entropy of vibrations are left out.", "An element's sites are numbered in the order in which the structure lists them."], "values": {"replaces": "Cu", "site": ["Cu", "2a", 0.25, 0.25, 0.1648], "heat_of_solution_from_its_element_eV": 0.72, "chemical_potential_of_the_replaced_atom_for_that_heat_from_its_element_eV": 0.0, "heat_of_solution_at_saturation_eV": 1.45, "change_of_volume_Å3_per_solute_atom": 9.0}, "structure": {"origin_choice": 2, "cell": {"a": 4.173, "b": 5.237, "c": 4.527}, "sites": [["Cu", "2a", 0.25, 0.25, 0.1648], ["Cu", "4e", 0.25, 0.0014, 0.6638], ["Ge", "2b", 0.25, 0.75, 0.1755]], "relaxed_in": "r²SCAN", "starting_structure": "a calculated one from the Materials Project"}, "ground_state": {"method": "r²SCAN", "program": "dft", "energy_above_hull_meV_per_atom": 15, "magnetic_order": "none"}, "notes_on_the_results": {"notes": ["Its heat of solution on Cu1 is 0.72 eV, counted from bcc Ta (space group Im-3m). That is for the growth of the host that favours the solute most, with a chemical potential, counted from the element at 0 K, of 0.00 eV for Cu, in equilibrium with elemental Ge. It would be 0.73 eV on Cu2 and 1.36 eV on Ge, in the growth that favours each. At saturation the heat on Cu1 is 1.45 eV, with chemical potentials, counted from the elements at 0 K, of −0.73 eV for Ta and 0.00 eV for Cu, in equilibrium with elemental Cu and solid Ta₅Cu₄Ge₄ (structure by analogy). The higher that is, the less dissolves.", "Relaxing moves the nearest atoms: 8 Cu by 0.06 to 0.16 Å outwards; 4 Ge by 0.05 Å outwards on average. By the cell's stress and the host's bulk modulus, each atom of Ta would swell the crystal by 9.0 Å³, or 73% of a mean atom's volume. For the fixed cell's strain, 0.03 eV has been taken off its energy there. For so large a misfit, larger cells changed the heats by up to 0.2 eV in our tests. The Ta has next to no moment."]}, "run_times": {"this_property": ["Choice of a supercell: 2 s on 16 vCPUs (Intel Xeon).", "r²SCAN single point, 9 runs: from 9 s (8 atoms, 1,728 k-points) to 4.1 min (64 atoms, 6×6×6 k-mesh) on 16 vCPUs (AMD EPYC), summing to 17 min.", "r²SCAN relaxation in a fixed cell, 6 runs (64 atoms, 3×3×3 k-mesh): from 54 s (4 steps) to 1.9 min (5 steps) on 16 vCPUs (AMD EPYC), summing to 7.2 min.", "Together these used 6.5 vCPU-hours.", "Its runs, timed or not, include those on the perfect crystal, but not any shared ones behind its elements' energies and its competing phases."]}}